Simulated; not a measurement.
{"title": "Selective deposition: MoO₂Cl₂ [dichlorodioxomolybdenum] on a layer of the inhibitor Et₂S [diethyl sulfide] on bare TiN(100)", "layer": {"each_molecule_binds_by": "Et₂S → C₂H₅S* + C₂H₅*", "molecules_in_the_full_cell": 4, "molecules_per_nm2": 2.2, "note": "The layer is taken as given here, whether or not it would form and last at a process's temperature."}, "notation": "A star marks what is bound to the surface, and an inhibitor's group is written as its formula in square brackets.", "series": [{"series": "Selective deposition: MoO₂Cl₂ [dichlorodioxomolybdenum] on a layer of Et₂S [diethyl sulfide] on each surface", "what_changes": "the surface"}, {"series": "Selective deposition: each precursor on a layer of Et₂S [diethyl sulfide] on bare TiN(100)", "what_changes": "the precursor"}, {"series": "Selective deposition: MoO₂Cl₂ [dichlorodioxomolybdenum] on a layer of each inhibitor on bare TiN(100)", "what_changes": "the inhibitor"}], "method": {"slab": "The slab was cut from the bulk crystal, with 4 atomic layers. The lowest 2 are held at the bulk's places. Its pattern was then repeated in a wider cell. Learned potentials proposed the layer's packing. For this record DFT relaxed all but the 80 held atoms of the slab's 220 (Ti₈₀C₁₆H₄₀N₈₀S₄), in a periodic cell of 13.36 by 13.36 Å at 90° (1.78 nm²) that is 25 Å high. Those atoms and that height are the full layer's.", "dft": "Plane-wave PAW DFT, with a cutoff of 540 eV (around which the plane waves fade out), a 2×2 mesh of k-points shifted from Γ by 0.5 and 0.5 of a step, Gaussian smearing of 0.2 eV and a dipole correction. Each gas is one molecule in a box, at the same cutoff. Structures were converged on r²SCAN+rVV10's own forces, to 0.05 eV/Å, or at worst 0.1, unless a doubt says otherwise, by our optimiser, in which a learned potential only chooses the next point. Each energy is then a single point with a search for lower electronic states, magnetic ones included. The values in optB88-vdW and rev-vdW-DF2 are such single points on r²SCAN+rVV10's structures, and not those methods' own minima or saddles.", "search": "The structures were proposed by the potential PET-MAD (PET-MAD-S 1.6, learned from r²SCAN without spin), with D3(BJ) added. For binding, the whole precursor was dropped on the layer from up to 26 starts, and the lowest were briefly annealed with the layer. A reaction's own start counts as bound too, unless the potential's way in to it has a hump that would hinder it. A lower start behind such a hump is noted, or listed as a reaction if it binds by over 1.8 eV. Each search's energies count from the lowest, in DFT, of a few forms of the layer alone, among them any lower one that it had itself made. These reactions were searched, unless a note says otherwise: the sort that is fastest on the clean face and up to two others, at the roomiest places that the layer leaves, and the likeliest of a few sorts of attack on the inhibitor. For each, the precursor was lowered into the layer from up to 26 starts, held with its bonds half made, and annealed. The lowest structures were climbed to saddles, or scanned along those bonds. Where the top was low, the precursor was also drawn back out by stages, to look for a higher point on its way in. DFT then converged the best path's top and its products, but didn't follow the path between them. A saddle has a negative curvature in DFT along the reacting bonds, and may have soft unstable motions besides. Where none was reached, the top is a structure that springs held, without the springs' energy, which can lie above or below the true saddle. Where the way in has a top too, the values are for the one whose free energy at 500 K is estimated to be higher, and each rate takes whichever is higher by its own method and temperature. A second learned potential also annealed some of the best structures, and its structure is used where DFT found that clearly lower. A lower pose or path, or another reaction altogether, may exist.", "states": "All of these are r²SCAN+rVV10's, unless a key names another method. An atom's number is its place in the cell, and a bonded neighbour is any atom within about 1.3 times the sum of the covalent radii, which at a saddle can be a mere contact. Energies count from the surface before the step, with any arriving gas far away. Atoms' moments are Hirshfeld's. The dipole is the whole cell's, and is positive where its positive end is on top. The room above a site is the mean distance to the inhibitors' nearest heavy atom from points 1.5, 3 and 4.5 Å above it, each counted up to 6 Å. Positions are those of the precursor and the atoms that hold it, with the vacuum along +z.", "rates": "Rates are by transition-state theory, from each named method's energies on r²SCAN+rVV10's structures, with a value for each temperature. The spread is the range of the methods' logarithms. rev-vdW-DF2 and optB88-vdW are close kin, so their agreement shows little. Gases are ideal, with their translation, rigid rotation, symmetry number and spin. Vibrations from the clean face are r²SCAN+rVV10's harmonic ones for the same sort of state without the inhibitor, so they leave out any entropy that crowding takes. Estimated vibrations come from a rule of ours, which turns a gas's rigid motions into soft vibrations and is fitted to calculated ones, so their prefactors are only typical ones. On 919 calculated states, most of them outside that fit, it misses the free energy's thermal part by 12% on average (about 13-fold in a rate at 280 °C), and by far more with bulky ligands, so it's shifted to match a like calculated state where there is one. Every site is taken to cover 0.2 nm², to match the calculated one, to ignore its neighbours and to trap each molecule that strikes it while it's empty. Desorption follows from that by detailed balance. “At once” marks a constant over kT/h, about 10¹³ s⁻¹, where this theory fails and no spread is given. A reaction's rate is how fast an unreacted site is converted for good, if that were its only reaction. A product can fall back until its by-product leaves, or until a further step uses it up, which is assumed to take a second. Only the time that a site spends unreacted is counted, so a rate can exceed that step's. The rate includes the wait for a molecule, so it can't exceed the collisions, and methods that all reach that limit may still differ on the barrier. Tunnelling, other conformers and a weakly bound molecule's free gliding are left out, so the spread isn't the whole error. These are single steps on an ideal face, and not rates of growth."}, "known_errors": ["This method's transition states missed our check against measurements: r²SCAN+rVV10 put 18 of 19, mostly of small molecules on silicon and metals, lower against the gas than experiments do, and was off by 0.38 eV on average (76% of their mean size, or 3.7 decades in a rate at 250 °C), and rev-vdW-DF2 by 0.30 eV (59%). A second check judged r²SCAN+rVV10's mean errors by pass marks that we fixed beforehand. Its measurements are mostly of small molecules, and its desorptions mostly of weakly bound ones, near 200 K. The 55 free-energy barriers to desorption from metals were 22% off, mostly too high, which passes, but is no better than guessing one value for all (rev-vdW-DF2 was 30% off, mostly too low, and misses). Without Au and Ag r²SCAN+rVV10's error is 32%, which would miss. The 31 on bare oxides and graphite were 18% off, which passes (rev-vdW-DF2 was 29% off, and misses). The 20 prefactors of desorption were 1.5 decades off, mostly too high, which only just passes, but is no better than guessing one value for all. The 16 free-energy barriers to a first reaction on metals were 26% off, mostly too low, which misses (rev-vdW-DF2 was 26% off, mostly too low, and misses). The 14 free-energy barriers to a layer's decomposition on metals were 51% off, mostly too high, which misses, and is no better than guessing one value for all (rev-vdW-DF2 was 50% off, and misses). The worst was four times too high, in a perfect layer that left its fragments no free site, and 3 more layers gave no value. The 10 chances that a precursor reacts at a collision were 4.2 decades off, too high in 8, which misses, and is no better than guessing one value for all (rev-vdW-DF2 was 4.0 decades off, too high in 8, and misses). About half of those references are our estimates from the dose that saturates a face, whereas the calculation is for its best site. The 12 chances that H₂ or CH₄ reacts at a collision with a metal were 1.6 decades off, too high in 12, which passes (rev-vdW-DF2 was 1.0 decades off, too high in 10, and passes). The 43 full layers' densities were 27% off, which misses. On metals the outcome was right for 42 of 43 molecules that react on heating, and 18 of 27 that leave whole, which misses. Another 5 of its slowest cases hadn't ended. No rate was checked for a precursor of Mo, Ru or Hf, on a native oxide, or for any precursor on a layer.", "The layer is one packing in a small periodic cell, on an ideal slab, and a missing molecule repeats in every cell. A real layer has a range of gaps, and boundaries and dirt, and can spread aside to make room. A co-reactant can also change it, as by hydrolysing a silane's remaining ligands. So these numbers don't say whether a real film grows. No barrier in a layer has been checked against a measurement.", "Forty cases on layers were searched again, from another seed and with twice the effort. In r²SCAN+rVV10, 76 bound states moved by 0.06 eV on average (5% of the binding), and three were lower by 0.2 to 0.9 eV. 126 reactions' tops moved by 0.15 eV (13% of their mean distance from the gas's level): 12 were lower by 0.2 to 1.3 eV, and 14 higher by 0.2 to 1.0. So the fastest rate at 250 °C moved over a hundredfold on 17 of 75 faces. Both searches share their potentials and their rules for sites, and can miss the same path.", "Outside the rates, energies are electronic ones, extrapolated to no smearing, with no zero-point, thermal or entropy terms and no spin–orbit coupling. They hold for this slab and coverage, and the slab's size wasn't varied for this case.", "These are calculated steps on ideal slabs, and no forecast of whether or where a film grows, even where the methods agree. A rule that we built on such steps called 22 of 50 published cases of selective deposition rightly (44%), where always saying “no selectivity” gets 25."], "on_the_full_layer": {"the_layer_alone": {"room_above_the_roomiest_site_Å": 3.0, "work_function_eV": 3.95, "dipole_e_Å": -1.41}, "binding": {"value": {"quantity": "adsorption energy of the whole precursor, which is negative where it binds", "eV": {"r²SCAN+rVV10": -3.03, "optB88-vdW": -2.77, "rev-vdW-DF2": -2.49}, "agreement": "The slab's 3 methods with dispersion agree on the sign, and span 0.54 eV, or 18% of r²SCAN+rVV10's value."}, "held_by": "bonding of its O to the face's Ti and bonding of its Mo to an inhibitor's S", "shortest_distances_Å": {"its O to the face's Ti": 1.84, "its Mo to an inhibitor's S": 2.49}, "height_of_its_Mo_above_the_undisturbed_layer's_highest_heavy_atom_Å": -1.2, "bader_charge_of_the_bound_molecule_e": -0.97}, "reactions": [{"sort": "scission of its Mo–Cl bond", "equation": "MoO₂Cl₂ → MoO₂Cl* + Cl*", "outcome": "DFT converged a saddle, which in the learned potential leads from the whole precursor to the products. On the way in between the inhibitors, the potential found no hump that lay above both its own top of the reaction and a level 1.1 eV under the gas.", "doubts": ["Some of these results are doubtful; see the notes after them."], "values": [{"quantity": "energy of the saddle, from the layer and the gas apart", "eV": {"r²SCAN+rVV10": -2.0, "optB88-vdW": -1.77, "rev-vdW-DF2": -1.52}, "agreement": "The slab's 3 methods with dispersion agree on the sign, and span 0.48 eV, or 24% of r²SCAN+rVV10's value."}, {"quantity": "barrier, from the bound precursor to the saddle", "eV": {"r²SCAN+rVV10": 1.02, "optB88-vdW": 1.0, "rev-vdW-DF2": 0.97}, "agreement": "The slab's 3 methods with dispersion span 0.05 eV, or 5% of r²SCAN+rVV10's value."}, {"quantity": "that top less the same reaction's on the clean face, each from its own reactants apart, in its own cell and at its own best site, which needn't be the same one", "eV": {"r²SCAN+rVV10": 1.95, "optB88-vdW": 1.71, "rev-vdW-DF2": 1.73}, "agreement": "The slab's 3 methods with dispersion agree on the sign, and span 0.24 eV, or 12% of r²SCAN+rVV10's value."}, {"quantity": "reaction energy with all the products on the surface, from the layer and the gas apart", "eV": {"r²SCAN+rVV10": -3.32, "optB88-vdW": -2.93, "rev-vdW-DF2": -2.71}, "agreement": "The slab's 3 methods with dispersion agree on the sign, and span 0.61 eV, or 18% of r²SCAN+rVV10's value."}], "notes": ["optB88-vdW's values are less sure, since the program warned of the reaction's top (density in vacuum).", "rev-vdW-DF2's values are less sure, since the program warned of the reaction's top (density in vacuum)."], "states": [{"state": "the reaction's top", "energy_eV": -2.0, "lengths_Å": {"Mo221–Cl224": 2.99, "Cl224–Ti121": 2.49}, "height_of_its_Mo_above_the_undisturbed_layer's_highest_heavy_atom_Å": -0.7, "bonded_neighbours_Å": {"Ti121": "N151 2.12, N150 2.12, N157 2.18, N156 2.20, N101 2.36, Cl224 2.49, S176 2.71", "Mo221": "O223 1.68, O222 1.85, Cl225 2.32, Cl224 2.99, S161 2.35", "Cl224": "Ti121 2.49, Ti124 2.75, Mo221 2.99"}, "bader_charges_e": {"Ti121": 1.95, "Mo221": 2.19, "Cl224": -0.64}, "moments_muB": {"cell": 1.03, "Ti121": 0.02, "Mo221": 0.75, "Cl224": 0.02}, "work_function_eV": 4.36, "dipole_e_Å": -1.83}, {"state": "the products on the surface", "energy_eV": -3.32, "lengths_Å": {"Mo221–Cl224": 4.3, "Cl224–Ti121": 2.42}, "height_of_its_Mo_above_the_undisturbed_layer's_highest_heavy_atom_Å": -1.3, "bonded_neighbours_Å": {"Ti121": "N151 2.13, N150 2.15, N157 2.18, N156 2.21, N101 2.48, Cl224 2.42, S176 2.60", "Mo221": "O223 1.67, O222 1.90, S161 2.41, S206 2.42, Cl225 2.44", "Cl224": "Ti121 2.42, Ti124 2.76"}, "bader_charges_e": {"Ti121": 1.95, "Mo221": 2.15, "Cl224": -0.63}, "moments_muB": {"cell": 0.84, "Ti121": -0.01, "Mo221": 0.69, "Cl224": 0.0}, "work_function_eV": 4.11, "dipole_e_Å": -1.59}], "positions_Å": {"the reaction's top": "N101 0.00 0.00 10.28; Ti121 -0.01 0.05 12.65; Ti124 1.32 -2.61 12.32; Ti132 -2.67 -1.33 12.53; N150 -2.02 0.64 12.30; N151 0.72 2.00 12.23; N156 -0.71 -2.00 12.25; N157 2.03 -0.63 12.27; S161 -0.87 -4.09 15.06; S176 -0.41 1.94 14.55; Mo221 -1.99 -2.20 15.90; O222 -2.67 -1.31 14.42; O223 -1.07 -1.42 17.06; Cl224 0.57 -1.33 14.63; Cl225 -3.50 -3.11 17.42"}, "notes_on_the_results": {"doubts": ["The program warned of the electronic state or energy of the reaction's top (density in vacuum)."]}}], "not_searched": ["No further reaction was searched, since in the learned potential the precursor reacts freely with the face itself."], "rates": {"celsius": [250, 400, 550], "gas_pressure_Pa": 10, "log10_collisions_with_a_site_per_second": [4.2, 4.2, 4.1], "the_whole_molecule": {"vibrations": "estimated", "entropy_of_adsorption_J_per_mol_K_at_400_C_and_1_bar": -214, "desorption": {"log10_prefactor_per_second_at_400_C": 19.1, "arrhenius_activation_energy_eV_at_400_C": {"r²SCAN+rVV10": 2.96, "rev-vdW-DF2": 2.42, "optB88-vdW": 2.7}, "log10_rate_constant_per_second": {"r²SCAN+rVV10": [-9.4, -3.0, 1.0], "rev-vdW-DF2": [-4.2, 1.0, 4.3], "optB88-vdW": [-6.9, -1.1, 2.6], "spread": [5.2, 4.0, 3.3]}}, "log10_share_of_sites_taken_if_it_did_not_react": {"r²SCAN+rVV10": [0.0, 0.0, 0.0], "rev-vdW-DF2": [0.0, 0.0, -0.4], "optB88-vdW": [0.0, 0.0, 0.0], "spread": [0.0, 0.0, 0.4]}}, "reactions": [{"equation": "MoO₂Cl₂ → MoO₂Cl* + Cl*", "note": "By r²SCAN+rVV10 at 400 °C its product mostly falls back, so its rate rests on the assumed further step, and would be higher if that is quicker.", "vibrations": "from the clean face and estimated", "over_its_transition_state_from_the_bound_molecule": {"log10_prefactor_per_second_at_400_C": 13.2, "arrhenius_activation_energy_eV_at_400_C": {"r²SCAN+rVV10": 1.08, "rev-vdW-DF2": 1.03, "optB88-vdW": 1.06}, "log10_rate_constant_per_second": {"r²SCAN+rVV10": [2.8, 5.1, 6.6], "rev-vdW-DF2": [3.3, 5.5, 6.9], "optB88-vdW": [3.0, 5.3, 6.7], "spread": [0.5, 0.4, 0.3]}}, "log10_reverse_rate_constant_per_second": {"r²SCAN+rVV10": [-0.5, 2.4, 4.1], "rev-vdW-DF2": [0.7, 3.2, 4.9], "optB88-vdW": [1.0, 3.5, 5.1], "spread": [1.5, 1.1, 1.0]}, "log10_rate_of_first_reaching_its_product_per_site_per_second": {"r²SCAN+rVV10": [2.8, 4.1, 4.1], "rev-vdW-DF2": [3.3, 4.1, 4.1], "optB88-vdW": [3.0, 4.1, 4.1], "spread": [0.5, 0.0, 0.0]}, "log10_rate_per_site_per_second": {"r²SCAN+rVV10": [2.7, 2.7, 2.4], "rev-vdW-DF2": [2.6, 2.3, 1.7], "optB88-vdW": [2.0, 1.8, 1.6], "spread": [0.7, 0.9, 0.8]}}]}}, "on_the_layer_with_one_molecule_missing": {"the_layer_alone": {"room_above_the_roomiest_site_Å": 3.5, "work_function_eV": 3.82, "dipole_e_Å": -1.28}, "binding": {"value": {"quantity": "adsorption energy of the whole precursor, which is negative where it binds", "eV": {"r²SCAN+rVV10": -4.53, "optB88-vdW": -4.03, "rev-vdW-DF2": -3.87}, "agreement": "The slab's 3 methods with dispersion agree on the sign, and span 0.66 eV, or 15% of r²SCAN+rVV10's value."}, "held_by": "bonding of its O to the face's Ti, bonding of its Mo to an inhibitor's S, bonding of its Cl to the face's Ti and bonding of its Mo to the face's N", "shortest_distances_Å": {"its Mo to an inhibitor's S": 2.42, "its O to the face's Ti": 1.88}, "height_of_its_Mo_above_the_undisturbed_layer's_highest_heavy_atom_Å": -1.0, "bader_charge_of_the_bound_molecule_e": -1.23}, "reactions": [{"sort": "scission of its Mo–Cl bond", "equation": "MoO₂Cl₂ → MoO₂Cl* + Cl*"}], "not_searched": ["No further reaction was searched, since in the learned potential the precursor reacts freely with the face itself."], "note_on_the_rates": "The bound precursor hardly leaves at these temperatures, so its metal is taken up however slowly it then reacts.", "rates": {"celsius": [250, 400, 550], "gas_pressure_Pa": 10, "log10_collisions_with_a_site_per_second": [4.2, 4.2, 4.1], "the_whole_molecule": {"vibrations": "estimated", "entropy_of_adsorption_J_per_mol_K_at_400_C_and_1_bar": -214, "desorption": {"log10_prefactor_per_second_at_400_C": 19.1, "arrhenius_activation_energy_eV_at_400_C": {"r²SCAN+rVV10": 4.46, "rev-vdW-DF2": 3.8, "optB88-vdW": 3.96}, "log10_rate_constant_per_second": {"r²SCAN+rVV10": [-23.9, -14.3, -8.2], "rev-vdW-DF2": [-17.5, -9.3, -4.2], "optB88-vdW": [-19.1, -10.5, -5.1], "spread": [6.4, 5.0, 4.0]}}, "log10_share_of_sites_taken_if_it_did_not_react": {"r²SCAN+rVV10": [0.0, 0.0, 0.0], "rev-vdW-DF2": [0.0, 0.0, 0.0], "optB88-vdW": [0.0, 0.0, 0.0], "spread": [0.0, 0.0, 0.0]}}, "reactions": [{"equation": "MoO₂Cl₂ → MoO₂Cl* + Cl*"}]}}, "run_times": ["annealing of the layer with the learned potential PET-MAD and D3(BJ), 2 runs (205 to 220 atoms): 971 to 1,581 s each on 16 vCPUs (AMD EPYC, Intel Xeon).", "search for the precursor's poses on the layer with the learned potential PET-MAD and D3(BJ), 2 runs (210 to 225 atoms): 1,260 to 1,266 s each on 16 vCPUs (AMD EPYC).", "search for the precursor's reaction in the layer with the learned potential PET-MAD and D3(BJ), 2 runs (210 to 225 atoms): 2,943 to 3,922 s each on 16 vCPUs (AMD EPYC).", "r²SCAN+rVV10 relaxation of a molecule in the DFT code, with the learned potential PET-MAD choosing the steps (5 atoms): 22 s on 8 vCPUs (AMD EPYC).", "r²SCAN+rVV10 single point of a molecule in the DFT code, with a search for lower electronic states (5 atoms): 33 s on 8 vCPUs (AMD EPYC).", "r²SCAN+rVV10 relaxation, with the learned potential PET-MAD choosing the steps, 14 runs (205 to 225 atoms): 111 to 2,144 s each on 16 vCPUs (AMD EPYC, Intel Xeon).", "anneals by molecular dynamics, and relaxations with a learned potential, and not DFT, 5 runs (210 to 225 atoms): 160 to 254 s each on one shared H100.", "r²SCAN+rVV10 single point, with a search for lower electronic states, 8 runs (205 to 225 atoms): 1,101 to 4,362 s each on 16 vCPUs (AMD EPYC, Intel Xeon).", "r²SCAN+rVV10 relaxation, with the learned potential PET-MAD choosing the steps, 2 runs (225 atoms): 647 to 785 s each on 32 vCPUs (AMD EPYC, Intel Xeon).", "r²SCAN+rVV10 single point, with a search for lower electronic states, 3 runs (225 atoms): 606 to 1,192 s each on 32 vCPUs (AMD EPYC, Intel Xeon).", "r²SCAN+rVV10 search for a saddle in the DFT code, with the learned potential PET-MAD choosing the steps, 4 runs (210 to 225 atoms): 450 to 3,086 s each on 16 vCPUs (AMD EPYC, Intel Xeon).", "r²SCAN+rVV10 search for a saddle in the DFT code, with the learned potential PET-MAD choosing the steps (225 atoms): 1,644 s on 32 vCPUs (Intel Xeon).", "rev-vdW-DF2 single point, with a search for lower electronic states, 5 runs (205 to 220 atoms): 350 to 938 s each on 16 vCPUs (AMD EPYC, Intel Xeon).", "optB88-vdW single point, with a search for lower electronic states, 5 runs (205 to 220 atoms): 384 to 1,341 s each on 16 vCPUs (AMD EPYC, Intel Xeon).", "rev-vdW-DF2 single point of a molecule in the DFT code, with a search for lower electronic states (5 atoms): 16 s on 8 vCPUs (AMD EPYC).", "optB88-vdW single point of a molecule in the DFT code, with a search for lower electronic states (5 atoms): 15 s on 8 vCPUs (AMD EPYC).", "rev-vdW-DF2 single point, with a search for lower electronic states, 3 runs (225 atoms): 244 to 1,024 s each on 32 vCPUs (AMD EPYC, Intel Xeon).", "optB88-vdW single point, with a search for lower electronic states, 3 runs (225 atoms): 310 to 794 s each on 32 vCPUs (AMD EPYC, Intel Xeon)."]}